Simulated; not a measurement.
{"formula": "RbSrAs", "space_group": "P4/nmm", "property": "spin–orbit splittings at the band edges", "method": {"name": "r²SCAN with spin–orbit coupling", "program": "dft", "known_error": "In our tests on 11 semiconductors with no atom heavier than tellurium, r²SCAN's split-off energies were typically 5% under the measured ones (in Carrier and Wei, arXiv:cond-mat/0403409), while its gaps are usually too narrow, and its spin splittings have had only one test against measurement (Sakano et al., arXiv:1205.3005)."}, "notes": ["The bands, and so the gap, were made self-consistent with spin–orbit coupling, with no atom moved.", "The crystal has an inversion, which with time reversal keeps every level twofold, so no band's spins are split.", "The remaining notes are on the crystal's structure and ground state.", "The gap in r²SCAN+rVV10 is typically 20 to 30% too narrow, by our tests."], "caution": "The crystal's structure or ground state is in some doubt; see the notes after the results.", "values": {"r²SCAN_gap_without_the_coupling_eV": 1.37, "r²SCAN_gap_with_the_coupling_eV": 1.36, "valence_top_at": "M", "conduction_bottom_at": "Γ", "valence_spin_splitting_meV": 0, "valence_spin_splitting_coefficient_α_eV_Å": 0, "conduction_spin_splitting_meV": 0, "conduction_spin_splitting_coefficient_α_eV_Å": 0}, "structure": {"origin_choice": 2, "cell": {"a": 5.409, "c": 7.957}, "sites": [["Rb", "2c", 0.25, 0.25, 0.3802], ["Sr", "2a", 0.75, 0.25, 0], ["As", "2c", 0.25, 0.25, 0.8077]], "relaxed_in": "r²SCAN+rVV10", "starting_structure": "a calculated one, made by putting other elements into a structure from the Materials Project or the Crystallography Open Database and relaxing it with the learned potential PET-OMat"}, "ground_state": {"method": "r²SCAN+rVV10", "program": "dft", "energy_above_hull_meV_per_atom": 26, "magnetic_order": "none"}, "notes_on_the_results": {"notes": ["Without the coupling, neither edge is a threefold level that lies clear of the other bands, so no split-off energy is given.", "The remaining notes are on the crystal's structure and ground state.", "The crystal lies 26 meV per atom above another structure of this formula, one from OQMD in space group Pnma."]}, "run_times": {"this_property": ["r²SCAN single point, 2 runs (6 atoms): 4 s (36 k-points) and 7 s (150 k-points) on 4 vCPUs (AMD EPYC).", "r²SCAN single point with band energies, 2 runs (6 atoms, 36 k-points): 5 s (bands at 6 k-points) and 9 s (bands at 46 k-points) on 4 vCPUs (AMD EPYC).", "r²SCAN+SOC single point with band energies (6 atoms, 36 k-points, with a search for the band edges over many further k-points): 7 s on 16 vCPUs (AMD EPYC).", "Together these used 3.5 vCPU-minutes."]}}